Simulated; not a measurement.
{"material": "amorphous SiO₂/largely crystalline HfO₂ with an oxide layer of 75% Al and 25% Zr", "family": "dipole layers between amorphous silica and largely crystalline hafnia", "design": {"dopant": "Al", "codopant": "Zr", "share": 25}, "added_cations_1e14_per_cm2": {"Al": 5.44, "Zr": 1.81}, "method": "Learned potentials made this structure. NEP89 quenched the two films, and PET-MAD relaxed them, and then, with every mass set to 25 u, melted the middle of the stack at 5000 K, held it at 3200 K for 4.5 ps, cooled it to 1400 K in 9 ps and then to 100 K, and relaxed it. r²SCAN at 500 eV (PAW, Γ point, dipole correction) then relaxed it for up to 12 steps, towards 0.12 eV/Å. Atoms tagged 0 stayed where the potentials put them, and those tagged 2 moved as one body. The undoped stacks' and crystalline oxides' values were calculated beforehand in the DFT code, with the same PAW files. A threshold shift is the vacuum step of a blank, which is the same stack with a layer of HfO₂, less this stack's.", "check_against_measurements": "This method missed its check: for six elements, differences between mean shifts were 0.32 V off, where 0.25 was allowed and predicting no change gives 0.44. That supports a large change's direction, and not its size. The other quantities are unchecked. Measured with Al alone, in other stacks: +40 mV for each 10¹⁴/cm² (Suarez-Segovia et al., IEEE Electron Device Letters), and +0.12 V for 0.56 nm of its oxide (Zheng et al., IEEE Transactions on Electron Devices, 2022). No measured shift was compared for Zr.", "limits": "There is no silicon channel, gate metal or fixed charge, and the layer was put at the interface by hand. The potentials have no explicit long-range electrostatics. PET-MAD's energies favour large dipoles more than r²SCAN's do, so it probably exaggerates differences between layers. The slab's free faces can set its gap. The melt's height is fixed by an assumed volume for each oxide, which the added thickness mostly repeats.", "note": "This is one small glass. Its step scatters from glass to glass by 0.6 to 1.2 V, depending on the layer, so only the mean of many is a prediction. A state's shares are as the DFT code divides it among the atoms, and another division would give other shares.", "zero_of_the_shifts": "The blank only adds HfO₂ to HfO₂, which should shift nothing, yet its vacuum step lies 0.26 ± 0.05 V from that of the stack with no layer, for an unknown cause. So the zero of these shifts is unsure by about that much, and those from the blank were mostly more negative than the measured ones.", "threshold_shift_of_all_cells_V": {"mean": 0.137, "standard_error": 0.077, "cells": 126, "mean_from_the_stack_with_no_layer": 0.397}, "r2SCAN": {"vacuum_step_hafnia_less_silica_eV": -1.693, "slab_gap_eV": 3.29, "highest_filled_state_shares": {"O": 0.95, "Si": 0.0, "Hf": 0.01, "Al": 0.04, "Zr": 0.0}, "lowest_empty_state_shares": {"O": 0.43, "Si": 0.0, "Hf": 0.56, "Al": 0.01, "Zr": 0.0}, "threshold_shift_V": 0.311, "largest_force_left_eV_per_angstrom": 0.092, "dopants": {"Al": {"effective_coordination_number": 3.87, "oxygen_bond_angstrom": 1.761, "share_of_its_oxygens_on_Si": 0.21, "share_of_its_oxygens_on_Hf": 0.68}, "Zr": {"effective_coordination_number": 5.24, "oxygen_bond_angstrom": 2.073, "share_of_its_oxygens_on_Si": 0.36, "share_of_its_oxygens_on_Hf": 0.64}}, "Si_O_Si_bridges": 42, "oxygens_on_one_Si": 12, "O_O_bonds": 0}, "structure_from_the_learned_potentials": {"cell_angstrom": [10.5, 10.5, 29.0], "elements": "O O O O O O O O Si O Si O O O Si O Si O O Si O Si O O Si Si Si O O O Si O O O Si O Si O O O Si O O O O O O O O Si Si Si Si O Si O O O O Si O O Si O Si O Si O O O Si Si Hf O O Hf Hf O O O O Hf O O O O O Hf O Hf O O O O Hf O O Hf O Hf O Hf O O O O O O Hf O O O O Hf Hf Hf O Hf O O Hf O O O Hf O Hf O O O Hf Hf O O Hf O Hf O O O Hf O Hf O O O Al O Zr Al Al O O O O O O Al O Al Al O O O Zr", "tags": "001010101101101100101000000111100101010101101000101000101111001110101011212122221212212111121121211212122211222212112122112122122122112111121211111111111111111111111", "positions_angstrom": [[5.346, 7.885, 5.716], [6.791, 5.822, 6.117], [5.885, 0.288, 10.092], [0.037, 2.566, 6.932], [6.161, 6.65, 11.969], [3.437, 4.273, 8.351], [8.609, 5.688, 12.198], [1.665, 0.792, 5.964], [5.922, 8.149, 11.299], [7.514, 2.122, 10.626], [1.586, 2.216, 6.726], [7.232, 5.036, 10.07], [0.538, 9.113, 11.014], [2.336, 8.826, 7.462], [7.469, 0.657, 9.814], [0.024, 3.859, 12.174], [7.77, 0.373, 6.565], [4.191, 5.452, 6.093], [6.644, 4.009, 12.374], [1.474, 7.513, 7.939], [5.391, 1.734, 12.224], [8.383, 5.905, 6.386], [7.542, 0.557, 8.16], [5.347, 9.317, 7.913], [9.937, 8.491, 6.176], [5.214, 8.133, 9.027], [2.143, 9.734, 6.101], [2.031, 2.522, 12.838], [6.248, 9.329, 12.313], [4.43, 8.189, 10.45], [10.05, 10.282, 11.544], [5.153, 6.782, 8.112], [8.458, 3.424, 8.252], [3.428, 0.352, 11.478], [2.932, 2.97, 9.166], [4.227, 2.32, 9.884], [5.375, 6.476, 6.515], [5.205, 7.922, 16.358], [8.534, 5.994, 8.011], [1.827, 9.89, 14.354], [9.028, 3.075, 6.754], [7.67, 1.643, 13.3], [9.873, 4.898, 9.962], [8.937, 9.77, 6.266], [0.469, 6.504, 11.687], [9.098, 7.178, 5.64], [3.725, 9.862, 5.66], [1.899, 6.135, 7.159], [8.686, 10.346, 10.61], [8.52, 4.809, 9.122], [7.634, 5.468, 16.313], [2.922, 4.879, 6.92], [5.168, 9.394, 6.284], [10.449, 7.977, 7.631], [0.135, 9.762, 14.634], [0.84, 8.941, 5.397], [6.691, 8.143, 9.835], [0.289, 1.248, 11.395], [9.904, 9.983, 13.165], [0.983, 2.697, 11.588], [6.382, 10.398, 5.851], [2.355, 1.893, 8.113], [1.39, 7.71, 11.109], [1.774, 3.222, 10.28], [6.91, 2.441, 12.128], [8.192, 1.866, 6.057], [4.705, 1.108, 10.844], [2.261, 3.598, 6.128], [1.736, 7.339, 9.539], [8.988, 4.465, 5.902], [10.012, 5.262, 11.536], [7.114, 5.382, 11.658], [3.906, 2.385, 23.178], [9.199, 0.628, 19.547], [2.617, 4.138, 23.548], [5.404, 7.495, 18.328], [1.24, 4.137, 22.078], [0.118, 9.387, 21.781], [7.898, 5.88, 21.587], [7.892, 9.382, 21.586], [1.06, 9.362, 17.909], [3.903, 9.385, 23.178], [7.237, 9.035, 14.813], [5.371, 5.886, 21.78], [5.057, 7.635, 23.599], [1.25, 6.4, 17.639], [2.644, 9.385, 21.595], [5.165, 4.289, 18.335], [4.549, 5.846, 19.457], [2.975, 0.727, 13.375], [6.575, 4.196, 19.93], [7.862, 7.634, 23.539], [6.73, 7.527, 19.901], [7.573, 3.932, 15.94], [1.24, 7.638, 22.08], [1.311, 0.666, 19.975], [2.612, 0.635, 23.549], [2.375, 9.418, 19.435], [1.534, 7.636, 20.034], [3.908, 5.885, 23.176], [1.569, 1.752, 17.628], [6.492, 4.137, 22.073], [6.665, 0.726, 19.868], [10.303, 7.638, 23.603], [5.059, 4.136, 23.6], [2.614, 7.638, 23.551], [3.19, 2.189, 14.929], [3.559, 5.227, 17.357], [9.151, 9.385, 23.17], [2.648, 5.889, 21.594], [0.121, 2.387, 21.782], [5.367, 9.387, 21.783], [6.267, 9.372, 18.244], [9.153, 2.386, 23.171], [5.419, 0.694, 18.078], [10.294, 0.58, 17.667], [5.054, 0.636, 23.602], [2.516, 2.169, 19.444], [7.861, 0.638, 23.535], [10.301, 0.636, 23.599], [3.624, 8.848, 15.505], [8.875, 6.079, 17.177], [7.864, 4.138, 23.548], [9.215, 7.572, 19.326], [6.484, 0.637, 22.07], [7.895, 2.394, 21.587], [8.013, 9.403, 19.413], [0.124, 5.888, 21.786], [10.306, 4.135, 23.601], [3.56, 8.078, 18.524], [1.238, 0.637, 22.078], [9.153, 5.884, 23.173], [3.339, 5.028, 13.41], [1.949, 4.113, 19.769], [6.487, 7.637, 22.069], [6.536, 5.698, 17.658], [2.524, 6.017, 19.271], [8.973, 9.458, 17.616], [3.77, 0.072, 16.79], [2.646, 2.383, 21.596], [8.181, 5.818, 19.448], [5.368, 2.387, 21.782], [8.103, 2.403, 19.456], [6.493, 2.57, 18.044], [3.836, 0.494, 19.418], [6.424, 1.028, 16.019], [6.191, 7.656, 14.835], [2.548, 7.125, 15.226], [6.523, 0.072, 13.984], [2.199, 5.704, 16.281], [7.485, 2.326, 16.503], [4.638, 7.734, 13.98], [4.466, 10.304, 14.269], [10.38, 8.358, 15.407], [3.988, 2.572, 17.907], [8.902, 2.055, 17.49], [2.527, 7.734, 12.239], [3.005, 1.701, 16.59], [10.329, 0.472, 15.652], [2.506, 3.731, 14.16], [3.233, 6.732, 13.497], [7.139, 6.269, 15.056], [1.57, 4.359, 15.446], [9.151, 4.131, 19.514], [10.189, 7.777, 17.338]]}, "structure_after_r2SCAN": {"cell_angstrom": [10.5, 10.5, 29.0], "elements": "O O O O O O O O Si O Si O O O Si O Si O O Si O Si O O Si Si Si O O O Si O O O Si O Si O O O Si O O O O O O O O Si Si Si Si O Si O O O O Si O O Si O Si O Si O O O Si Si Hf O O Hf Hf O O O O Hf O O O O O Hf O Hf O O O O Hf O O Hf O Hf O Hf O O O O O O Hf O O O O Hf Hf Hf O Hf O O Hf O O O Hf O Hf O O O Hf Hf O O Hf O Hf O O O Hf O Hf O O O Al O Zr Al Al O O O O O O Al O Al Al O O O Zr", "tags": "001010101101101100101000000111100101010101101000101000101111001110101011212122221212212111121121211212122211222212112122112122122122112111121211111111111111111111111", "positions_angstrom": [[5.346, 7.885, 5.716], [6.791, 5.822, 6.117], [5.848, 0.266, 10.043], [0.037, 2.566, 6.932], [6.152, 6.598, 11.943], [3.437, 4.273, 8.351], [8.571, 5.606, 12.219], [1.665, 0.792, 5.964], [5.916, 8.084, 11.264], [7.474, 2.082, 10.637], [1.586, 2.216, 6.726], [7.227, 4.992, 10.069], [0.523, 9.134, 10.908], [2.336, 8.826, 7.462], [7.428, 0.643, 9.789], [0.035, 3.858, 12.162], [7.77, 0.373, 6.565], [4.191, 5.452, 6.093], [6.572, 3.954, 12.36], [1.474, 7.513, 7.939], [5.339, 1.66, 12.197], [8.383, 5.905, 6.386], [7.542, 0.557, 8.16], [5.347, 9.317, 7.913], [9.937, 8.491, 6.176], [5.214, 8.133, 9.027], [2.143, 9.734, 6.101], [1.978, 2.409, 12.721], [6.261, 9.277, 12.248], [4.426, 8.155, 10.444], [10.0, 10.274, 11.425], [5.153, 6.782, 8.112], [8.458, 3.424, 8.252], [3.385, 0.299, 11.345], [2.932, 2.97, 9.166], [4.231, 2.348, 9.89], [5.375, 6.476, 6.515], [5.115, 7.793, 16.152], [8.534, 5.994, 8.011], [1.752, 9.832, 14.214], [9.028, 3.075, 6.754], [7.61, 1.605, 13.311], [9.867, 4.894, 9.966], [8.937, 9.77, 6.266], [0.365, 6.554, 11.684], [9.098, 7.178, 5.64], [3.725, 9.862, 5.66], [1.899, 6.135, 7.159], [8.626, 10.295, 10.54], [8.52, 4.809, 9.122], [7.54, 5.357, 16.076], [2.922, 4.879, 6.92], [5.168, 9.394, 6.284], [10.449, 7.977, 7.631], [0.064, 9.689, 14.475], [0.84, 8.941, 5.397], [6.695, 8.108, 9.815], [0.18, 1.263, 11.247], [9.83, 9.957, 13.028], [0.923, 2.675, 11.504], [6.382, 10.398, 5.851], [2.355, 1.893, 8.113], [1.322, 7.709, 11.057], [1.743, 3.239, 10.236], [6.853, 2.389, 12.129], [8.192, 1.866, 6.057], [4.672, 1.082, 10.783], [2.261, 3.598, 6.128], [1.712, 7.294, 9.525], [8.988, 4.465, 5.902], [9.983, 5.252, 11.54], [7.087, 5.313, 11.654], [3.768, 2.28, 22.933], [9.05, 0.516, 19.348], [2.479, 4.033, 23.303], [5.272, 7.385, 18.098], [1.102, 4.032, 21.833], [-0.02, 9.282, 21.537], [7.76, 5.775, 21.342], [7.754, 9.277, 21.342], [0.944, 9.25, 17.673], [3.764, 9.28, 22.934], [7.161, 8.926, 14.736], [5.233, 5.781, 21.535], [4.918, 7.53, 23.354], [1.13, 6.288, 17.412], [2.506, 9.28, 21.35], [5.051, 4.19, 18.096], [4.424, 5.737, 19.223], [2.948, 0.634, 13.242], [6.436, 4.091, 19.697], [7.724, 7.529, 23.295], [6.599, 7.416, 19.667], [7.501, 3.821, 15.71], [1.101, 7.533, 21.835], [1.162, 0.559, 19.714], [2.473, 0.53, 23.305], [2.256, 9.312, 19.196], [1.411, 7.533, 19.79], [3.77, 5.78, 22.931], [1.459, 1.652, 17.398], [6.353, 4.031, 21.828], [6.522, 0.647, 19.634], [10.165, 7.533, 23.358], [4.92, 4.03, 23.356], [2.476, 7.533, 23.306], [3.196, 2.111, 14.768], [3.458, 5.135, 17.119], [9.013, 9.28, 22.926], [2.51, 5.784, 21.35], [-0.018, 2.282, 21.537], [5.229, 9.282, 21.538], [6.135, 9.267, 18.03], [9.015, 2.281, 22.927], [5.306, 0.6, 17.882], [10.187, 0.482, 17.505], [4.916, 0.531, 23.358], [2.383, 2.067, 19.211], [7.723, 0.533, 23.291], [10.163, 0.531, 23.355], [3.53, 8.735, 15.333], [8.771, 5.98, 16.94], [7.726, 4.033, 23.304], [9.083, 7.466, 19.097], [6.346, 0.532, 21.826], [7.757, 2.289, 21.343], [7.888, 9.285, 19.173], [-0.015, 5.783, 21.542], [10.167, 4.029, 23.357], [3.433, 7.978, 18.271], [1.1, 0.532, 21.833], [9.014, 5.779, 22.929], [3.276, 4.928, 13.229], [1.809, 4.015, 19.537], [6.349, 7.532, 21.825], [6.43, 5.582, 17.415], [2.399, 5.908, 19.036], [8.862, 9.354, 17.399], [3.638, -0.046, 16.611], [2.508, 2.278, 21.351], [8.045, 5.718, 19.212], [5.23, 2.282, 21.537], [7.97, 2.309, 19.228], [6.38, 2.493, 17.808], [3.7, 0.398, 19.216], [6.313, 0.911, 15.875], [6.111, 7.554, 14.634], [2.458, 7.016, 15.036], [6.479, -0.02, 13.912], [2.082, 5.592, 16.065], [7.388, 2.226, 16.284], [4.561, 7.636, 13.795], [4.412, 10.177, 14.131], [10.297, 8.262, 15.193], [3.872, 2.467, 17.712], [8.788, 1.944, 17.287], [2.472, 7.714, 12.161], [2.904, 1.589, 16.395], [10.224, 0.379, 15.496], [2.464, 3.628, 13.996], [3.17, 6.628, 13.334], [7.033, 6.148, 14.819], [1.477, 4.233, 15.247], [9.011, 4.037, 19.283], [10.074, 7.674, 17.11]]}, "run_times": ["melt and quench of 2 cells with the learned potential PET-MAD, 64 runs (165 atoms): 2,112 to 6,407 s each on 4 vCPUs (AMD EPYC, Intel Xeon).", "r²SCAN relaxation, 128 runs (165 atoms): 99 to 1,020 s each on 16 vCPUs (AMD EPYC, Intel Xeon).", "HSE06 single point, 3 runs (165 atoms): 383 to 416 s each on 16 vCPUs (AMD EPYC)."]}